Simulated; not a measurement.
{"formula": "K2Au(HF2)F4", "space_group": "P-1", "property": "orbital make-up of the electronic states", "method": {"name": "r²SCAN, with Löwdin's projections of the states", "program": "our DFT code", "known_error": "In our tests on 61 crystals, our DFT code and VASP agreed within 0.05 eV on a centre and 1 point on a share nine times in ten, but another choice of orbitals often changes a share by 10 to 60% of itself, and typically moves a centre by 0.1 eV, or by 0.3 for an early metal's d and 0.7 for a metal's p."}, "notes": ["Our DFT code projects the states on free atoms' orbitals, made orthogonal by Löwdin's method, and our own script averages over energy, so counts and shares are approximate.", "A shell's centre is the mean energy of the middle 80% of its filled states, over all its element's atoms, and its marks are the means around their 10% and 90% points. Its count includes its share of the bonds, so a formally empty shell has one too.", "What a shell has below the lowest energy that is counted, as in the 2s bands of N, O and F, is left out, so its count can be short.", "Energies are from the valence-band top, and states are counted down to −12 eV, or −17 for K 3p. A shell may have gaps between its marks, so its centre is a mean and needn't be a level. Weight in a distant band can pull a mark far out, and the centre too.", "The shares of the highest filled and the lowest empty state are means over any states that are degenerate with them. Those within 0.3 eV can differ, since a flatter band nearby can outweigh that state.", "The rest of the states lies in shells that aren't named, such as most elements' outer s, or in no orbital, as between the atoms. Most metals' empty p shells aren't projected on, so their neighbours' counts and shares take in part of that weight.", "These states are calculated without spin–orbit coupling, which would split Au 5d.", "The remaining notes are on the crystal's structure and ground state.", "In our tests on compounds of Rh, Ir, Pd, Pt or Au with oxygen or a halogen, the gap in r²SCAN was typically 30 to 50% narrower than HSE06's, which may itself be too wide.", "With spin–orbit coupling a gap in r²SCAN is usually too narrow, so it needn't be nearer the real one than the gap without."], "values": {"filled_shells": {"K 3p": {"electrons_per_atom": 6.0, "centre_eV": -9.84, "lower_mark_eV": -9.9, "upper_mark_eV": -9.8}, "Au 5d": {"electrons_per_atom": 8.6, "centre_eV": -2.46, "lower_mark_eV": -5.5, "upper_mark_eV": -0.2}, "H 1s": {"electrons_per_atom": 0.3, "centre_eV": -4.96, "lower_mark_eV": -5.0, "upper_mark_eV": -4.6}, "F 2p": {"electrons_per_atom": 5.6, "centre_eV": -2.07, "lower_mark_eV": -4.9, "upper_mark_eV": -0.3}}, "shares_within_0.3_eV_of_the_valence_band_top_percent": {"F 2p": 59, "Au 5d": 39, "the rest": 2}, "shares_within_0.3_eV_of_the_conduction_band_bottom_percent": {"Au 5d": 50, "F 2p": 46, "the rest": 4}, "shares_of_the_highest_filled_state_percent": {"F 2p": 60, "Au 5d": 36, "the rest": 4}, "shares_of_the_lowest_empty_state_percent": {"Au 5d": 50, "F 2p": 45, "the rest": 5}}, "structure": {"cell": {"a": 4.952, "b": 6.135, "c": 6.497, "alpha": 103.46, "beta": 104.77, "gamma": 109.96}, "sites": [["K", "2i", 0.444, 0.2865, 0.6786], ["Au", "1a", 0, 0, 0], ["H", "1g", 0, 0.5, 0.5], ["F", "2i", 0.1097, 0.41, 0.3943], ["F", "2i", 0.134, 0.9088, 0.262], ["F", "2i", 0.4152, 0.2405, 0.0731]], "relaxed_in": "r²SCAN", "starting_structure": "a calculated one from the Alexandria database"}, "ground_state": {"method": "r²SCAN", "program": "our DFT code", "energy_above_hull_meV_per_atom": 39, "magnetic_order": "none"}, "notes_on_the_results": {"notes": ["The highest energy at which K 3p holds most of the states is −9.71 eV, and the next band begins 3.75 eV above that."]}, "run_times": {"this_property": ["Our DFT code, r²SCAN single point with density of states (10 atoms, 150 k-points, 1,430-point k-mesh for the density of states): 15 s on 16 vCPUs (AMD EPYC)."]}}